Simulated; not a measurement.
{"formula": "KNaCe2Se4", "space_group": "P2/m", "property": "Bader charges", "method": {"name": "r²SCAN+rVV10, with Bader's analysis of the density", "program": "our DFT code", "known_error": "In our tests on over 100 crystals, our DFT code's and VASP's mean charges of an element differed by 0.01 e in the median, and by about 0.3 e at most, in perchlorates, where our DFT code's match a calculation with all the electrons."}, "notes": ["A Bader charge is not an oxidation state: in a salt it's usually smaller, and in an alloy it also counts how the atoms share the space.", "Our own script averages the atoms' charges, and gives any maximum of the density on a bond between two like atoms of a non-metal or metalloid to those atoms.", "The remaining notes are on the crystal's structure and ground state.", "r²SCAN leaves the 4f electron of trivalent Ce at the Fermi level, which can make an insulator a metal. A partly filled 4f shell has several states in r²SCAN, and a calculation can end in one that is up to 0.1 eV per atom above the lowest.", "r²SCAN+rVV10 can choose the wrong magnetic order, or give one to a crystal that really has none."], "caution": "The crystal's structure or ground state is in some doubt; see the notes after the results.", "values": {"mean_charges_e": {"K": 0.79, "Na": 0.87, "Ce": 1.81, "Se": -1.32}, "mean_basin_volumes_Å3": {"K": 20.1, "Na": 10.8, "Ce": 21.4, "Se": 40.5}}, "structure": {"cell": {"a": 7.521, "b": 4.341, "c": 7.653, "beta": 109.2}, "sites": [["K", "1a", 0, 0, 0], ["Na", "1e", 0.5, 0.5, 0], ["Ce", "1f", 0, 0.5, 0.5], ["Ce", "1g", 0.5, 0, 0.5], ["Se", "2m", 0.2461, 0, 0.7271], ["Se", "2n", 0.2622, 0.5, 0.2777]], "relaxed_in": "r²SCAN+rVV10", "starting_structure": "a calculated one from the Alexandria database"}, "ground_state": {"method": "r²SCAN+rVV10", "program": "our DFT code", "energy_above_hull_meV_per_atom": 15, "magnetic_order": "antiferromagnetic", "kind_of_order_is_decided_in_this_method": false}, "notes_on_the_results": {"notes": ["The remaining notes are on the crystal's structure and ground state.", "The magnetic order is undecided, since the lowest states are too close to rank with confidence.", "The gap depends on the order: in r²SCAN+rVV10 and on the same k-points, another state, with a net moment of 2.0 μB per formula unit, has a gap that is 0.07 eV narrower.", "Beside the open 4f shell of trivalent Ce, the gap in r²SCAN+rVV10 usually opens at the 4f levels, and one of this size was typically a third of HSE06's in our tests."]}, "run_times": {"this_property": ["Our DFT code, r²SCAN+rVV10 single point with Bader charges (16 atoms, 120 k-points, spin-polarised): 6.6 min on 16 vCPUs (Intel Xeon)."]}}